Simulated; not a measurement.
{"material": "amorphous SiO₂/largely crystalline HfO₂ with an oxide layer of 50% Be and 50% Ra", "family": "dipole layers between amorphous silica and largely crystalline hafnia", "design": {"dopant": "Ra", "codopant": "Be", "share": 50}, "added_cations_1e14_per_cm2": {"Be": 3.63, "Ra": 3.63}, "method": "Learned potentials made this structure. NEP89 quenched the two films, and PET-MAD relaxed them, and then, with every mass set to 25 u, melted the middle of the stack at 5000 K, held it at 3200 K for 4.5 ps, cooled it to 1400 K in 9 ps and then to 100 K, and relaxed it. r²SCAN at 500 eV (PAW, Γ point, dipole correction) then relaxed it for up to 12 steps, towards 0.12 eV/Å. Atoms tagged 0 stayed where the potentials put them, and those tagged 2 moved as one body. The undoped stacks' and crystalline oxides' values were calculated beforehand in the DFT code, with the same PAW files. A threshold shift is the vacuum step of a blank, which is the same stack with a layer of HfO₂, less this stack's.", "check_against_measurements": "This method missed its check: for six elements, differences between mean shifts were 0.32 V off, where 0.25 was allowed and predicting no change gives 0.44. That supports a large change's direction, and not its size. The other quantities are unchecked. No measured shift was compared for Be. No measured shift was compared for Ra.", "limits": "There is no silicon channel, gate metal or fixed charge, and the layer was put at the interface by hand. The potentials have no explicit long-range electrostatics. PET-MAD's energies favour large dipoles more than r²SCAN's do, so it probably exaggerates differences between layers. The slab's free faces can set its gap. The melt's height is fixed by an assumed volume for each oxide, which the added thickness mostly repeats.", "note": "This is one small glass. Its step scatters from glass to glass by 0.6 to 1.2 V, depending on the layer, so only the mean of many is a prediction. A state's shares are as the DFT code divides it among the atoms, and another division would give other shares.", "zero_of_the_shifts": "The blank only adds HfO₂ to HfO₂, which should shift nothing, yet its vacuum step lies 0.26 ± 0.05 V from that of the stack with no layer, for an unknown cause. So the zero of these shifts is unsure by about that much, and those from the blank were mostly more negative than the measured ones.", "threshold_shift_of_all_cells_V": {"mean": -0.628, "standard_error": 0.077, "cells": 128, "mean_from_the_stack_with_no_layer": -0.363}, "r2SCAN": {"vacuum_step_hafnia_less_silica_eV": -1.487, "slab_gap_eV": 4.238, "highest_filled_state_shares": {"O": 0.95, "Si": 0.0, "Hf": 0.03, "Be": 0.01, "Ra": 0.0}, "lowest_empty_state_shares": {"O": 0.4, "Si": 0.0, "Hf": 0.59, "Be": 0.0, "Ra": 0.0}, "threshold_shift_V": 0.48, "largest_force_left_eV_per_angstrom": 0.113, "dopants": {"Be": {"effective_coordination_number": 3.13, "oxygen_bond_angstrom": 1.562, "share_of_its_oxygens_on_Si": 0.5, "share_of_its_oxygens_on_Hf": 0.4}, "Ra": {"effective_coordination_number": 6.35, "oxygen_bond_angstrom": 2.842, "share_of_its_oxygens_on_Si": 0.27, "share_of_its_oxygens_on_Hf": 0.77}}, "Si_O_Si_bridges": 44, "oxygens_on_one_Si": 9, "O_O_bonds": 0}, "structure_from_the_learned_potentials": {"cell_angstrom": [10.5, 10.5, 29.0], "elements": "O Si O Si O O O O O O Si O Si O O O O Si O Si O O O Si O O Si O O O O Si Si Si O O Si O Si O O O O O O O Si Si Si O Si O Si Si O Si O O O O Si O Si Si O O O O O O Si O O Hf O O Hf Hf Hf Hf O Hf O O Hf O Hf Hf Hf Hf O Hf O O O Hf O O Hf Hf O O O O O O O O O O O Hf Hf O O O O O Hf O Hf Hf O Hf Hf O O O Hf O O O O O O O Hf O O O O O O O Be Ra O O Ra O Be Be Ra O O O Ra O Be O", "tags": "0111001110100100101001000110011000001110001100011101000001111011111110112112122221121222211112211221122221221212112122212112111222211211111212111111111111111111", "positions_angstrom": [[3.092, 1.121, 7.693], [9.913, 7.828, 11.897], [5.171, 6.028, 10.031], [6.911, 8.777, 11.245], [2.183, 6.984, 5.902], [3.866, 6.94, 7.943], [1.91, 2.496, 9.403], [10.363, 6.896, 10.678], [2.74, 9.931, 12.477], [9.058, 6.115, 8.611], [1.539, 10.214, 11.463], [5.565, 9.463, 7.535], [1.804, 0.98, 8.659], [1.786, 5.257, 13.78], [3.583, 2.873, 5.879], [0.832, 9.074, 6.541], [0.384, 4.584, 9.643], [8.568, 6.41, 7.101], [1.845, 10.363, 9.853], [7.041, 9.083, 8.097], [3.903, 4.361, 8.176], [10.132, 7.068, 13.296], [1.005, 6.893, 8.214], [4.42, 4.039, 6.662], [9.868, 6.897, 6.212], [5.764, 7.78, 11.84], [7.228, 1.172, 12.068], [9.535, 0.22, 5.533], [8.294, 2.97, 8.162], [0.946, 1.148, 11.969], [6.479, 10.252, 11.651], [8.001, 0.454, 6.065], [0.483, 0.132, 6.267], [3.167, 1.306, 6.088], [6.786, 10.088, 5.327], [8.024, 4.979, 6.478], [2.933, 4.673, 12.844], [6.107, 5.172, 12.284], [7.419, 4.253, 12.231], [7.524, 7.674, 7.343], [7.779, 2.079, 5.887], [0.487, 0.898, 7.714], [7.056, 8.735, 9.648], [2.416, 10.337, 17.776], [7.997, 10.326, 7.594], [5.934, 3.531, 6.869], [3.774, 6.914, 6.298], [8.269, 2.788, 9.792], [1.833, 3.968, 10.077], [0.319, 9.172, 11.775], [7.532, 3.424, 6.81], [3.768, 6.024, 12.371], [3.947, 5.738, 9.049], [5.308, 9.598, 5.938], [4.627, 8.132, 5.587], [0.841, 7.464, 6.69], [4.285, 0.281, 5.521], [8.004, 4.15, 10.71], [8.354, 8.342, 11.879], [7.214, 1.735, 10.448], [10.099, 1.994, 11.767], [4.343, 5.45, 5.834], [0.018, 6.122, 9.277], [5.185, 6.288, 11.63], [9.742, 2.219, 10.208], [3.892, 3.635, 13.636], [2.28, 3.786, 11.638], [2.629, 5.42, 9.891], [10.231, 3.346, 12.593], [1.712, 0.873, 5.456], [4.263, 2.531, 14.757], [6.998, 2.75, 12.765], [3.795, 3.099, 21.666], [6.538, 9.985, 19.436], [7.401, 10.338, 17.523], [8.995, 8.346, 23.62], [1.421, 6.591, 19.429], [10.292, 3.095, 23.249], [2.381, 8.347, 22.148], [5.044, 3.095, 23.25], [6.516, 10.095, 21.858], [1.752, 1.275, 16.65], [10.164, 4.326, 15.473], [9.044, 6.594, 21.663], [8.388, 1.675, 17.387], [8.995, 1.348, 23.62], [10.292, 6.594, 23.248], [10.293, 10.094, 23.249], [7.629, 1.345, 22.145], [3.255, 4.655, 17.668], [6.859, 0.684, 13.759], [10.319, 4.599, 17.381], [8.776, 5.783, 17.464], [9.044, 10.094, 21.663], [3.746, 8.348, 23.624], [10.29, 5.012, 13.667], [1.953, 1.38, 20.034], [3.746, 4.852, 23.624], [2.38, 4.848, 22.149], [8.465, 6.462, 19.328], [2.203, 8.499, 20.017], [0.936, 4.845, 23.671], [3.746, 1.348, 23.623], [8.996, 4.847, 23.621], [1.267, 6.597, 21.86], [6.56, 6.779, 18.431], [9.046, 3.095, 21.662], [6.189, 8.344, 23.668], [7.576, 1.247, 19.947], [6.517, 3.095, 21.86], [3.47, 6.614, 18.614], [5.043, 10.094, 23.25], [3.59, 10.108, 19.437], [10.302, 0.782, 16.914], [6.188, 1.345, 23.671], [10.333, 5.081, 19.551], [1.266, 3.095, 21.861], [1.267, 10.097, 21.86], [7.63, 4.845, 22.145], [9.714, 2.857, 18.451], [2.379, 1.346, 22.149], [5.128, 6.601, 19.704], [1.451, 5.821, 17.477], [7.629, 8.346, 22.145], [6.102, 2.964, 19.618], [6.897, 2.933, 17.853], [1.636, 3.195, 17.848], [3.795, 10.096, 21.665], [5.043, 6.594, 23.249], [6.516, 6.595, 21.858], [3.795, 6.598, 21.664], [4.782, 4.372, 19.004], [5.012, 9.732, 17.949], [0.938, 8.346, 23.672], [3.286, 2.627, 16.063], [5.02, 1.114, 19.686], [0.834, 3.159, 19.76], [7.322, 4.812, 20.082], [2.221, 4.694, 20.022], [0.938, 1.344, 23.673], [8.256, 2.013, 15.5], [6.188, 4.844, 23.671], [7.805, 8.451, 20.012], [10.229, 7.553, 19.034], [5.539, 0.105, 14.313], [3.419, 7.955, 15.839], [5.79, 2.712, 15.186], [4.16, 5.476, 16.198], [10.368, 9.995, 19.398], [8.263, 4.938, 13.41], [2.807, 0.299, 13.733], [7.048, 2.093, 14.484], [9.456, 10.123, 14.551], [4.19, 0.996, 14.098], [5.58, 9.546, 15.388], [1.785, 0.334, 14.907], [6.73, 5.067, 15.97], [8.889, 1.022, 12.34], [5.998, 9.904, 16.789], [5.043, 8.594, 20.066]]}, "structure_after_r2SCAN": {"cell_angstrom": [10.5, 10.5, 29.0], "elements": "O Si O Si O O O O O O Si O Si O O O O Si O Si O O O Si O O Si O O O O Si Si Si O O Si O Si O O O O O O O Si Si Si O Si O Si Si O Si O O O O Si O Si Si O O O O O O Si O O Hf O O Hf Hf Hf Hf O Hf O O Hf O Hf Hf Hf Hf O Hf O O O Hf O O Hf Hf O O O O O O O O O O O Hf Hf O O O O O Hf O Hf Hf O Hf Hf O O O Hf O O O O O O O Hf O O O O O O O Be Ra O O Ra O Be Be Ra O O O Ra O Be O", "tags": "0111001110100100101001000110011000001110001100011101000001111011111110112112122221121222211112211221122221221212112122212112111222211211111212111111111111111111", "positions_angstrom": [[3.092, 1.121, 7.693], [10.021, 7.851, 11.896], [5.172, 6.059, 10.01], [7.003, 8.736, 11.247], [2.183, 6.984, 5.902], [3.866, 6.94, 7.943], [1.912, 2.496, 9.39], [10.418, 6.846, 10.709], [2.851, 10.018, 12.446], [9.058, 6.115, 8.611], [1.624, 10.254, 11.455], [5.565, 9.463, 7.535], [1.804, 0.98, 8.659], [1.788, 5.255, 13.764], [3.583, 2.873, 5.879], [0.832, 9.074, 6.541], [0.384, 4.569, 9.582], [8.568, 6.41, 7.101], [1.891, 10.362, 9.835], [7.041, 9.083, 8.097], [3.903, 4.361, 8.176], [10.246, 7.161, 13.331], [1.005, 6.893, 8.214], [4.42, 4.039, 6.662], [9.868, 6.897, 6.212], [5.932, 7.664, 11.875], [7.317, 1.149, 12.066], [9.535, 0.22, 5.533], [8.294, 2.97, 8.162], [1.008, 1.181, 11.939], [6.57, 10.205, 11.67], [8.001, 0.454, 6.065], [0.483, 0.132, 6.267], [3.167, 1.306, 6.088], [6.786, 10.088, 5.327], [8.024, 4.979, 6.478], [2.933, 4.688, 12.816], [6.026, 4.967, 12.18], [7.482, 4.29, 12.138], [7.524, 7.674, 7.343], [7.779, 2.079, 5.887], [0.487, 0.898, 7.714], [7.073, 8.716, 9.641], [2.462, 10.438, 17.697], [7.997, 10.326, 7.594], [5.934, 3.531, 6.869], [3.774, 6.914, 6.298], [8.289, 2.777, 9.78], [1.828, 3.974, 10.049], [0.442, 9.174, 11.755], [7.532, 3.424, 6.81], [3.79, 6.029, 12.344], [3.947, 5.738, 9.049], [5.308, 9.598, 5.938], [4.627, 8.132, 5.587], [0.841, 7.464, 6.69], [4.285, 0.281, 5.521], [8.022, 4.178, 10.607], [8.47, 8.36, 11.841], [7.234, 1.732, 10.458], [10.128, 1.975, 11.76], [4.343, 5.45, 5.834], [0.021, 6.117, 9.274], [5.226, 6.227, 11.62], [9.76, 2.217, 10.201], [3.854, 3.604, 13.569], [2.241, 3.818, 11.613], [2.621, 5.433, 9.873], [10.191, 3.33, 12.599], [1.712, 0.873, 5.456], [4.348, 2.6, 14.726], [7.261, 2.786, 12.751], [3.809, 3.232, 21.583], [6.583, 10.132, 19.352], [7.465, 10.47, 17.444], [9.01, 8.479, 23.537], [1.456, 6.736, 19.323], [10.306, 3.228, 23.166], [2.395, 8.48, 22.065], [5.058, 3.228, 23.167], [6.53, 10.228, 21.775], [1.801, 1.375, 16.572], [10.039, 4.492, 15.397], [9.059, 6.727, 21.58], [8.447, 1.809, 17.264], [9.009, 1.481, 23.537], [10.306, 6.727, 23.165], [10.308, 10.227, 23.166], [7.643, 1.478, 22.062], [3.31, 4.785, 17.561], [6.901, 0.761, 13.726], [10.346, 4.757, 17.293], [8.823, 5.965, 17.382], [9.058, 10.227, 21.58], [3.76, 8.481, 23.541], [10.304, 5.064, 13.582], [1.987, 1.526, 19.953], [3.76, 4.985, 23.542], [2.394, 4.981, 22.066], [8.502, 6.616, 19.232], [2.243, 8.619, 19.948], [0.951, 4.978, 23.588], [3.76, 1.481, 23.54], [9.01, 4.98, 23.538], [1.281, 6.73, 21.777], [6.586, 6.913, 18.368], [9.06, 3.228, 21.579], [6.203, 8.477, 23.586], [7.603, 1.39, 19.884], [6.532, 3.228, 21.777], [3.51, 6.75, 18.518], [5.058, 10.227, 23.167], [3.638, 10.239, 19.351], [10.368, 0.916, 16.845], [6.202, 1.478, 23.588], [10.373, 5.22, 19.459], [1.281, 3.228, 21.778], [1.281, 10.23, 21.777], [7.644, 4.978, 22.062], [9.75, 3.007, 18.356], [2.393, 1.479, 22.066], [5.152, 6.736, 19.625], [1.487, 5.965, 17.37], [7.643, 8.479, 22.062], [6.173, 3.123, 19.502], [6.97, 3.081, 17.751], [1.661, 3.349, 17.744], [3.809, 10.229, 21.582], [5.057, 6.727, 23.166], [6.53, 6.728, 21.775], [3.81, 6.731, 21.582], [4.817, 4.496, 18.922], [5.074, 9.841, 17.865], [0.952, 8.478, 23.59], [3.394, 2.7, 16.051], [5.06, 1.242, 19.602], [0.882, 3.296, 19.654], [7.361, 4.94, 20.004], [2.245, 4.836, 19.949], [0.952, 1.477, 23.59], [8.336, 2.116, 15.393], [6.202, 4.977, 23.588], [7.834, 8.588, 19.937], [10.269, 7.685, 18.922], [5.619, 0.144, 14.292], [3.431, 8.121, 15.899], [5.88, 2.869, 15.065], [4.194, 5.584, 16.098], [10.387, 10.147, 19.32], [8.304, 5.202, 13.164], [2.897, 0.374, 13.711], [7.13, 2.208, 14.389], [9.512, 10.113, 14.536], [4.277, 1.036, 14.128], [5.707, 9.549, 15.331], [1.84, 0.411, 14.851], [6.812, 5.277, 15.795], [8.971, 0.927, 12.285], [6.086, 9.967, 16.723], [5.08, 8.729, 19.996]]}, "run_times": ["melt and quench of 2 cells with the learned potential PET-MAD, 64 runs (160 atoms): 2,158 to 6,108 s each on 4 vCPUs (AMD EPYC, Intel Xeon).", "r²SCAN relaxation, 128 runs (160 atoms): 242 to 1,417 s each on 16 vCPUs (AMD EPYC, Intel Xeon).", "HSE06 single point, 4 runs (160 atoms): 644 to 973 s each on 16 vCPUs (AMD EPYC, Intel Xeon)."]}